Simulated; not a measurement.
{"formula": "MgSnMoO6", "space_group": "P4_2nm", "property": "Bader charges", "method": {"name": "r²SCAN, with Bader's analysis of the density", "program": "our DFT code", "known_error": "In our tests on over 100 crystals, our DFT code's and VASP's mean charges of an element differed by 0.01 e in the median, and by about 0.3 e at most, in perchlorates, where our DFT code's match a calculation with all the electrons."}, "notes": ["A Bader charge is not an oxidation state: in a salt it's usually smaller, and in an alloy it also counts how the atoms share the space.", "Our own script averages the atoms' charges, and gives any maximum of the density on a bond between two like atoms of a non-metal or metalloid to those atoms.", "The values leave out spin–orbit coupling.", "The remaining notes are on the crystal's structure and ground state.", "The gap in r²SCAN is typically 20 to 30% too narrow, by our tests."], "structure": {"cell": {"a": 4.719, "c": 9.175}, "sites": [["Mg", "2a", 0, 0, 0], ["Sn", "2a", 0, 0, 0.3296], ["Mo", "2a", 0, 0, 0.6678], ["O", "4c", 0.1892, 0.1892, 0.508], ["O", "4c", 0.1936, 0.1936, 0.8175], ["O", "4c", 0.2102, 0.2102, 0.1674]], "relaxed_in": "r²SCAN", "starting_structure": "a calculated one from the Alexandria database"}, "values": {"mean_charges_e": {"Mg": 1.77, "Sn": 2.63, "Mo": 2.94, "O": -1.22}, "mean_basin_volumes_Å3": {"Mg": 4.7, "Sn": 9.8, "Mo": 8.4, "O": 13.2}}, "ground_state": {"method": "r²SCAN", "program": "our DFT code", "energy_above_hull_meV_per_atom": 110, "magnetic_order": "none"}, "run_times": {"this_property": ["Our DFT code, r²SCAN single point with Bader charges (18 atoms, 192 k-points): 41 s on 4 vCPUs (AMD EPYC)."]}}